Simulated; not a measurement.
{"formula": "Ca3(BO3)2", "space_group": "P-1", "property": "band gap", "method": {"name": "HSE06, without phonons or spin–orbit coupling, but for the values that name the coupling", "program": "dft", "known_error": "In our tests on crystals other than halides to which it gave 4 to 6 eV, HSE06 missed 14 measured band gaps by 0.4 eV on average, nearly always too narrow, and 28 edges of absorption by as much, either way."}, "structure": {"cell": {"a": 4.981, "b": 5.34, "c": 6.057, "alpha": 112.2, "beta": 93.64, "gamma": 116.71}, "sites": [["Ca", "1a", 0, 0, 0], ["Ca", "2i", 0.2618, 0.4307, 0.6716], ["B", "2i", 0.3293, 0.7713, 0.2524], ["O", "2i", 0.2061, 0.9653, 0.3248], ["O", "2i", 0.2073, 0.5139, 0.3063], ["O", "2i", 0.4598, 0.1948, 0.8827]], "relaxed_in": "r²SCAN", "starting_structure": "a calculated one from the Alexandria database"}, "values": {"band_gap_eV": 5.84, "gap_type": "direct", "valence_top_at": "Γ", "conduction_bottom_at": "Γ", "least_direct_gap_eV": 5.84, "band_gap_with_spin_orbit_eV": 5.84}, "ground_state": {"method": "r²SCAN", "program": "dft", "energy_above_hull_meV_per_atom": 59, "band_gap_eV": 4.71, "magnetic_order": "none"}, "notes_on_the_results": {"notes": ["Spin–orbit coupling doesn't change the gap in r²SCAN on this structure, and so is taken not to change HSE06's.", "The remaining notes are on the crystal's structure and ground state.", "The crystal lies 59 meV per atom above another structure of this formula, a measured one (COD 9007607) in space group R-3c."]}, "run_times": {"this_property": ["HSE06 single point with band energies (11 atoms, 48 k-points, bands at 2 k-points): 11 s on 16 vCPUs (AMD EPYC).", "r²SCAN+SOC single point with band energies (11 atoms, 80 k-points, with a search for the band edges over many further k-points): 10 s on 16 vCPUs (AMD EPYC).", "Together these used 5.6 vCPU-minutes.", "Of these, the runs added for a study of the band edges with spin–orbit coupling (methods run: r²SCAN+SOC) used 2.7 vCPU-minutes.", "A calculation may also rest on runs that weren't added for it."]}}